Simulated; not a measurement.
{"formula": "GaNbO4", "space_group": "C2/m", "property": "point defect", "of": {"defect": "interstitial Ga"}, "method": {"name": "r²SCAN supercell at one k-point, searched from several starting structures in PBEsol, corrected for its size, and set against HSE06's band edges", "program": "VASP 6.6.1, with our DFT code for the band edges and the permittivity, and pydefect 0.10.1 for the correction", "known_error": "This sort of defect wasn't checked systematically, but donors' levels deeper than 0.1 eV were 0.4 eV from measured ones on average, and anion vacancies' 0.6 eV; formation energies were 0.5 eV off for Schottky and Frenkel pairs, nearly all in halides, and a like calculation of neutral oxygen vacancies was 0.8 eV off."}, "notes": ["Charges from +3 to −1 were calculated, in a supercell of 72 atoms whose images lie 9.5 Å apart. There, at one mean-value k-point, away from Γ, VASP relaxed nine defect structures with PBEsol, and then, with r²SCAN, the best at each charge that the defect held. A relaxation stops, often at its first step in the second functional, once it is predicted to gain under 4 meV more in the first or 8 meV in the second, and that gain is counted. One that runs out of steps may have up to 50 meV left. The size correction (after Kumagai and Oba) uses a static permittivity of 11.7 to 18.9 by axis.", "The remaining notes are on the crystal's structure and ground state.", "In a wide-gap oxide of Ti, V, Nb, Ta, Mo or W, the gap in r²SCAN is typically 0 to 15% below the measured edge of absorption, by our tests."], "caution": "Some of these results are doubtful; see the notes after them.", "structure": {"cell": {"a": 12.491, "b": 3.795, "c": 6.622, "beta": 107.9}, "sites": [["Ga", "4i", 0.1976, 0, 0.316], ["Nb", "4i", 0.1035, 0, 0.7323], ["O", "4i", 0.0543, 0, 0.3649], ["O", "4i", 0.1379, 0, 0.0162], ["O", "4i", 0.259, 0, 0.6454], ["O", "4i", 0.3621, 0, 0.2979]], "relaxed_in": "r²SCAN", "starting_structure": "a measured one from the Crystallography Open Database"}, "values": {"host_band_gap_eV": 5.12, "stable_charges": [3, 1, -1], "further_charges_may_be_stable": true, "transition_levels": [{"charges": "+3/+1", "above_valence_band_eV": 2.84, "below_conduction_band_eV": 2.28}, {"charges": "+1/-1", "above_valence_band_eV": 4.44, "below_conduction_band_eV": 0.68}], "formation_energy_with_fermi_level_at_valence_band_top_eV": {"+3": -7.67, "+2": -4.3, "+1": -1.99, "0": 2.49, "-1": 6.89}, "formation_energy_with_fermi_level_in_mid_gap_eV": 0.01, "growth_for_these_energies": {"favours_the_defect": "most", "chemical_potentials_from_elements_at_0_K_eV": {"Ga": -0.09}, "in_equilibrium_with": ["solid GaO from our own calculations", "solid Nb₁₂O₂₉ from the Materials Project"]}, "opposite_growth": {"chemical_potentials_from_elements_at_0_K_eV": {"Ga": -3.63}, "in_equilibrium_with": ["O₂ gas at 1000 K and 1 bar", "solid Nb₂O₅ from the Materials Project"], "adds_to_formation_energy_eV": 3.55}, "capture_of_a_carrier": {"charge_before": -1, "captures": "hole", "zero_phonon_line_eV": 4.4, "relaxation_energy_eV": 0.6, "mean_phonon_energy_meV": 56, "huang_rhys_factor": 10.6, "classical_barrier_to_nonradiative_capture_eV": 6.06, "emission_peak_if_radiative_eV": 3.81, "emission_width_at_300_K_eV": 0.48}}, "ground_state": {"method": "r²SCAN", "program": "our DFT code", "energy_above_hull_meV_per_atom": 0, "magnetic_order": "none"}, "notes_on_the_results": {"notes": ["Aligned by the mean electrostatic potential, HSE06's valence-band top lies 0.73 eV below r²SCAN's, and its conduction-band bottom 0.39 eV above r²SCAN's, whose gap is 4.00 eV with the supercell's settings. Unless it is said below, a deep level stays put while those edges move, so its depth changes by that edge's shift.", "The level (+3/+1) takes more than one electron at once (negative U), and there the charge +2 lies 0.53 eV higher. The level (+1/−1) takes more than one electron at once, but there the charge 0 lies 0.04 eV higher, so near that a negative U isn't shown.", "At a charge of +3, it has 4 O at 1.97 Å. At a charge of +1, it has 8 O at 2.45 to 2.98 Å. At a charge of −1, it has 4 O at 2.56 Å and 4 Nb at 3.08 Å.", "From its element at 0 K, whatever else that would form, it costs 0.09 eV less.", "At a charge of −1 the defect can capture a hole from the valence-band top, which frees 4.40 eV. The atoms then move, by 1.7 amu^½ Å in mass-weighted distance, and give 0.60 eV to phonons, so the emission peaks at 3.81 eV. Of that relaxation, 0.27 eV is the correction for the cell's size, mostly for the ions' polarisation beyond it. The motion and its forces are only those within the cell. By the forces that set off that motion, the phonons' mean energy is 56 meV, and so the Huang–Rhys factor is 11. That makes the band 0.43 eV wide at half its height in the cold, and 0.48 eV at 300 K. The two states' parabolas cross 6.1 eV up, which is the classical barrier to capture without light. Any error in HSE06's gap passes into these energies. This capture is at the level (0/−1), 4.40 eV above the valence-band top and 0.72 eV below the conduction-band bottom. That isn't among the levels above, since the state at a charge of 0 misses being stable by 0.04 eV where it comes nearest. In that state, with one unpaired electron and 63% of the atoms' spin on four Nb and one Ga, it has 10 O at 2.54 to 3.09 Å. Stiff modes rule the phonons' mean energy, so the Huang–Rhys factor is a lower bound. The hole is taken from its band's edge, though by this method it first traps itself in this crystal, by 0.57 eV, which would lower the zero-phonon line by as much. In our tests in GaN, this method's emission peaks were 0.15 to 0.9 eV too low.", "O₂ is taken as no richer than at 1000 K and 1 bar, and all else is at 0 K. With the Fermi level less than 2.56 eV above the valence-band top its energy is below zero, so it would form until it had pushed the Fermi level back.", "The size correction reaches 1.6 eV, so the energy at a charge of +3 is less sure. Each charge's spin was chosen in PBEsol, at a k-point that splits degenerate levels, so a higher one may be the true one. Only its likeliest places were calculated, so a lower one may have been missed. Only the nearest neighbours are listed, so longer bonds may be left out. In such a compound of Nb, HSE06's gap may be too wide as well as too narrow, and the levels' depths err with it. The edges' error also passes into the formation energies of charged states, and of those with a shallow or localised carrier.", "The remaining notes are on the crystal's structure and ground state.", "The crystal's relaxation began in space group C2 with 12 atoms in the primitive cell, and ended within 0.03 Å of the higher symmetry of space group C2/m."]}, "run_times": {"this_property": ["Our DFT code, r²SCAN single point (12 atoms, 72 k-points): 6 s on 4 vCPUs (AMD EPYC).", "Our DFT code, HSE06 single point with band energies (12 atoms, 36 k-points, bands at 6 k-points): 44 s on 16 vCPUs (AMD EPYC).", "Our DFT code, r²SCAN single point with band energies (12 atoms, 135 k-points, bands at 4 k-points): 9 s on 4 vCPUs (AMD EPYC).", "Our DFT code, r²SCAN DFPT Γ-point phonons, permittivity and Born charges with their ground state (12 atoms, 72 k-points, further k-points of its own for the field's response): 23 s on 16 vCPUs (AMD EPYC).", "pydefect, finite-size charge corrections, 12 runs: 2 to 3 s each on 4 vCPUs, summing to 30 s.", "Its runs, timed or not, include those on the perfect crystal, and any on an element, but not those behind its hull of competing phases."]}}